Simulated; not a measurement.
{"formula": "TiCoSb", "space_group": "F-43m", "property": "sound speeds, the Debye temperature, and rough estimates of the thermal conductivity", "method": {"name": "Christoffel's equation for sound, starting from the crystal as relaxed in r²SCAN", "program": "VASP 6.6.1", "run_in": "r²SCAN", "by_quantity": ["Debye temperature, longitudinal speed of sound, transverse speed of sound: r²SCAN, from the elastic constants"], "in_general": "The elastic constants, from strained cells in the ground state's own method, give the speeds and the Debye temperature. Cahill's model gives the conductivity of a glass, and Slack's formula a rough one for the crystal, with no scattering calculated and the anharmonicity guessed from Poisson's ratio. In our test on 51 measured crystals, with r²SCAN's elastic constants, Slack's was typically off by a factor of 2.6, either way. The ground state's own program gives the stresses. Our own scripts fit the elastic constants to them, and apply the published formulas."}, "structure": {"cell": {"a": 5.853}, "sites": [["Ti", "4a", 0, 0, 0], ["Co", "4c", 0.25, 0.25, 0.25], ["Sb", "4b", 0.5, 0.5, 0.5]], "relaxed_in": "r²SCAN", "starting_structure": "a calculated one from the Materials Project"}, "values": {"longitudinal_sound_speed_of_a_polycrystal_in_km/s": 5.94, "shear_sound_speed_of_a_polycrystal_in_km/s": 3.34, "Debye_mean_of_the_sound_speeds_in_km/s": 3.71, "highest_sound_speed_in_any_direction_in_km/s": 6.18, "lowest_sound_speed_in_any_direction_in_km/s": 3.15, "acoustic_impedance_of_a_polycrystal_in_MRayl": 45.0, "Debye_temperature_from_the_elastic_constants_in_K": 432, "least_lattice_thermal_conductivity_at_300_K_by_Cahill's_model_in_W/(m_K)": 0.94, "lattice_thermal_conductivity_at_300_K_by_Slack's_formula_in_W/(m_K)": 31.4}, "notes_on_the_results": {"notes": ["Sound, from the elastic constants by VASP's r²SCAN: in a polycrystal 5.94 km/s lengthwise and 3.34 in shear, from a bulk modulus of 154 GPa, a shear modulus of 84.5 GPa and a density of 7.57 g/cm³. Its acoustic impedance is 45.0 MRayl.", "The three waves' speeds in km/s are 6.18, 3.15 and 3.15 along a. Over all directions they range from 3.15 to 6.18.", "Debye temperature: 432 K, from a mean speed of 3.71 km/s, which is over the single crystal's directions and weights the slowest waves most.", "Cahill's model gives 0.94 W/(m K) at 300 K for the conductivity that its lattice would have as a glass, which is roughly the least that it could have.", "Slack's formula gives 31 W/(m K) at 300 K, for 3 atoms in the primitive cell and a Grüneisen parameter of 1.59, which is only guessed from Poisson's ratio, 0.27. No scattering of phonons was calculated."]}, "run_times": {"this_calculation": ["The learned potential PET-OMat, finite-difference Hessian to precondition DFT's relaxation, 2 runs (3 atoms): 9 s each on 4 vCPUs (AMD EPYC).", "VASP, r²SCAN relaxation in a fixed cell for the elastic constants, 2 runs (3 atoms, 7×7×7 k-mesh, 3 steps): 4.2 to 4.7 min each on 4 vCPUs (AMD EPYC).", "Together these used 37 vCPU-minutes."]}}